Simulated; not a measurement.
{"formula": "Sr2Pd3SnAs4", "space_group": "P-4m2", "property": "Bader charges", "method": {"name": "r²SCAN, with Bader's analysis of the density", "program": "our DFT code", "known_error": "In our tests on over 100 crystals, our DFT code's and VASP's mean charges of an element differed by 0.01 e in the median, and by about 0.3 e at most, in perchlorates, where our DFT code's match a calculation with all the electrons."}, "notes": ["Sites are numbered by element in the order of the structure's list, and are given only where an element's atoms differ by 0.05 e or more.", "A Bader charge is not an oxidation state: in a salt it's usually smaller, and in an alloy it also counts how the atoms share the space.", "Our own script averages the atoms' charges, and gives any maximum of the density on a bond between two like atoms of a non-metal or metalloid to those atoms.", "Electrons between the atoms, as in an electride, count as an atom's unless the density has a maximum there.", "The values leave out spin–orbit coupling."], "values": {"mean_charges_e": {"Sr": 1.44, "Pd": -0.42, "Sn": 0.42, "As": -0.51}, "charges_of_unlike_sites_e": {"As1": -0.34, "As2": -0.31, "As3": -0.7}, "mean_basin_volumes_Å3": {"Sr": 19.0, "Pd": 20.9, "Sn": 23.3, "As": 22.8}}, "structure": {"cell": {"a": 4.538, "c": 10.453}, "sites": [["Sr", "2g", 0, 0.5, 0.2677], ["Pd", "1a", 0, 0, 0], ["Pd", "2g", 0, 0.5, 0.6105], ["Sn", "1b", 0.5, 0.5, 0], ["As", "1c", 0.5, 0.5, 0.5], ["As", "1d", 0, 0, 0.5], ["As", "2g", 0, 0.5, 0.8498]], "relaxed_in": "r²SCAN", "starting_structure": "a calculated one from the Alexandria database"}, "ground_state": {"method": "r²SCAN", "program": "our DFT code", "energy_above_hull_meV_per_atom": 107, "magnetic_order": "none"}, "run_times": {"this_property": ["Our DFT code, r²SCAN single point with Bader charges (10 atoms, 432 k-points): 72 s on 4 vCPUs (Intel Xeon)."]}}